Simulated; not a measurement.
{"formula": "La3B2N4", "space_group": "Immm", "property": "surface energy and work function", "of": {"face": "(0 1 1)", "termination": "half a plane of La, with N at 0.71 Å beneath it as cut"}, "method": {"name": "r²SCAN on a slab", "program": "dft", "known_error": "In our r²SCAN tests, work functions were 0.2 eV too low on average and up to 0.7 (37 faces of 16 crystals), and five elements' mean surface energies within 21% of measurement; compounds' are untested."}, "notes": ["Those differ slightly, which adds to the error of any difference between the runs, and can by itself fail a check.", "The surface stress is rough: in our test on one face of a metal, it went from 0.8 to 1.9 N/m with the mesh and the thickness.", "The cut leaves half of one plane on each side, and a face that ends in a whole plane can have very different values.", "The slab is bare and stoichiometric. A learned potential (PET-OMat) chose its cut and starting positions, from which r²SCAN relaxed it. A reconstruction may have been missed, and no other thickness was tried."], "caution": "Some of these results are doubtful; see the notes after them.", "structure": {"cell": {"a": 3.632, "b": 6.418, "c": 11.003}, "sites": [["La", "2a", 0, 0, 0], ["La", "4j", 0.5, 0, 0.2993], ["B", "4h", 0, 0.1417, 0.5], ["N", "8l", 0, 0.2542, 0.3829]], "relaxed_in": "r²SCAN", "starting_structure": "a calculated one from the Materials Project", "slab": {"atoms": 54, "thickness_A": 16.6, "surface_cell": {"a": 6.62, "b": 7.26, "gamma": 105.9}}}, "values": {"surface_energy_J_per_m2": 1.34, "work_function_eV": 1.29, "tensile_surface_stress_averaged_over_directions_N_per_m": 0.8, "outer_atoms_move_out_from_slab_middle_A": {"La": -0.17}}, "ground_state": {"method": "r²SCAN", "program": "dft", "energy_above_hull_meV_per_atom": 0, "magnetic_order": "none"}, "notes_on_the_results": {"notes": ["A work function as low as this is doubtful, and the real one is probably higher.", "The cut breaks 30.3 La–La (3.63 to 3.90 Å) and 25.9 La–N (2.55 to 2.73 Å) bonds per nm², besides 8.6 La–B (2.93 Å) contacts, for the two new faces together.", "Another cut of this face gives 1.46 J/m², as the mean of its two sides."]}, "run_times": {"this_property": ["The learned potential PET-OMat, first guess at the structure, which DFT may not use (9 atoms): 8 s on 4 vCPUs (Intel Xeon).", "The learned potential PET-OMat, screening and relaxations of candidate slabs, 4 runs (at most 112 atoms): from 45 s (1 face) to 3.8 min (14 faces) on 16 vCPUs, summing to 6.7 min.", "r²SCAN relaxation in a fixed cell, 4 runs (cell with vacuum): from 44 s (27 atoms, 60 k-points, 4 steps) to 79 s (27 atoms, 60 k-points, 6 steps) on 16 vCPUs (AMD EPYC), summing to 4.2 min.", "r²SCAN single point, 4 runs: from 19 s (9 atoms, 1,620 k-points) to 98 s (27 atoms, 135 k-points, cell with vacuum) on 16 vCPUs, summing to 3.5 min.", "r²SCAN single point, 2 runs: 87 s (9 atoms, 1,620 k-points) and 1.8 min (18 atoms, 864 k-points) on 4 vCPUs.", "r²SCAN single point, 2 runs (cell with vacuum): 38 s (27 atoms, 135 k-points) and 4.5 min (54 atoms, 72 k-points) on 16 vCPUs (AMD EPYC).", "Together these used 5.4 vCPU-hours.", "These runs were for 4 cuts of its faces together."]}}